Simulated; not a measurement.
{"formula": "Fe2CuAl", "space_group": "I4/mmm", "property": "optical response and colour of a metal", "method": {"name": "r²SCAN", "program": "dft", "known_error": "In our tests on 21 metals, its reflectance near 633 nm missed the measured one by 4 percentage points in the median, but by 19 to 28 in copper, TiN and AuAl₂, and in an earlier test by 38 in VN."}, "notes": ["The spectrum is that of independent particles, without local fields or spin–orbit coupling. The free electrons' damping isn't calculated, but taken as 0.1 eV. The transitions between bands are smeared by 0.1 eV, and their lifetimes, which would smooth peaks and dips, are left out.", "A reflectance is a flat surface's at normal incidence, and the colour is that of its mirror reflection in daylight. They and ε are means over polarisations. The film is free-standing and has that mean ε, and the sunlight is AM1.5G. The sphere is far smaller than the wavelength, and a value for a range is a mean over photon energy.", "r²SCAN puts the filled d bands of Cu too high, so any transitions from them begin too low, in a true metal by some tenths of an eV. These are the figures of the magnetic order that is given, and can change much with that order. The plasma energy and colour can be far off if the moments are false.", "The lowest plasmon is taken as the first energy at which ε₁ rises through zero with an ε₂ under 2, or under 5 if that zero is sharp. The strongest peak of energy loss can lie far higher. Over 8 eV ε₁ often grazes zero, so the plasmon can be many eV wide, and another zero could have counted. Its energy hasn't been tested against measurement.", "The remaining notes are on the crystal's structure and ground state.", "r²SCAN puts the magnetic metals Cr, Fe and Co too low in energy beside many of their compounds, so one that has been made can seem unstable, most of all where that element is among its competing phases.", "r²SCAN can give a metal moments that are too large, or that the real one lacks, and can choose the wrong order."], "values": {"unscreened_plasma_energy_of_free_electrons_eV": 6.1, "least_unscreened_plasma_energy_over_polarisations_eV": 5.87, "polarisation_of_plasmon_and_onset": "along c", "lowest_plasmon_eV": 17.3, "interband_onset_eV": null, "reflectance_percent": {"450 nm": 50, "550 nm": 55, "633 nm": 60, "650 nm": 61}, "permittivity_at_633_nm": {"ε1": -6.7, "ε2": 16}, "interband_ε2": {"0.5 eV": 37, "0.75 eV": 29, "1 eV": 27, "1.25 eV": 24, "1.5 eV": 20, "2 eV": 15, "3 eV": 9.7, "5 eV": 8.9}, "plasmonic_quality_−ε1/ε2_at_633_nm": 0.42, "colour_CIELAB": {"L*": 80, "a*": 1, "b*": 6, "C*": 6}, "sunlight_absorbed_by_an_opaque_piece_percent": 36, "daylight_through_a_10_nm_film_percent": 30, "width_of_hyperbolic_range_eV": 0.0, "absorption_of_a_small_sphere_in_water_um2_per_um3": {"400 to 700 nm": 21, "700 to 1350 nm": 5.3}, "mean_interband_ε2_from_800_to_2500_nm": 26}, "structure": {"cell": {"a": 3.533, "c": 7.791}, "sites": [["Fe", "4d", 0, 0.5, 0.25], ["Cu", "2a", 0, 0, 0], ["Al", "2b", 0, 0, 0.5]], "relaxed_in": "r²SCAN", "starting_structure": "a calculated one from the Alexandria database"}, "ground_state": {"method": "r²SCAN", "program": "dft", "energy_above_hull_meV_per_atom": 49, "magnetic_order": "ferromagnetic"}, "notes_on_the_results": {"notes": ["The free electrons' plasma energy is 6.10 eV (5.9 across c and 6.5 along c). The plasmon is given for light polarised along c, where the crystal conducts best. That polarisation's ε₁ first rises through zero at 4.10 eV, but with an ε₂ of 5.6 that is too damped to count as a plasmon. The lowest zero that is sharp, or has little loss, is the plasmon at 17.30 eV.", "Up to 8 eV, the mean ε₂ of the transitions between bands has a local peak of 9.4 at 4.8 eV. For light polarised along c, the ε₂ of the transitions between bands is already over 1 at 0.3 eV, the lowest energy that is looked at, so no onset is given. A clear window, in which it stays under 1 just above the plasmon, is looked for only where the plasmon lies under 5 eV.", "At 633 nm, depending on the polarisation, it reflects 58% across c and 65% along c, a contrast of 7 points.", "The absorption of a small sphere of it in water has no strong, clear peak between 0.5 and 5 eV, but rises to 52 μm² per μm³ by 5 eV. The sphere's plasmon needs ε₁ near −3.5 and a small ε₂.", "From 5.99 eV to 6.78 eV, ε₁ is negative for one polarisation and positive for another, and that is the widest of several such stretches. But to count as hyperbolic it has to be larger in size than ε₂ in both, and no such range is 0.05 eV wide. Within that stretch it comes nearest at 6.38 eV, where ε is −2.3 + 7.1i across c and 1.7 + 5.3i along c."]}, "run_times": {"this_property": ["r²SCAN single point with independent-particle optics (4 atoms, 4,500 k-points, 2,250-point k-mesh for the optics, 58 bands, k·p interpolation between the k-points, spin-polarised): 98 s on 4 vCPUs (AMD EPYC)."]}}